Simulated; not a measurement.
{"formula": "RbTmO2", "space_group": "R-3m", "property": "point defect", "of": {"defect": "interstitial Rb"}, "method": {"name": "DD-RSH-CAM supercell at one k-point, with the atoms held where r²SCAN left them after a search in PBEsol, and corrected for its size", "program": "VASP 6.6.1, with our DFT code for the band gap and the permittivities, and pydefect 0.10.1 for the correction"}, "notes": ["Charges from +1 to −1 were calculated, in a supercell of 48 atoms whose images lie 9.6 Å apart. There, at one mean-value k-point, away from Γ, VASP relaxed six defect structures with PBEsol, and then, with r²SCAN, the best at each charge that the defect held. A relaxation stops, often at its first step in the second functional, once it is predicted to gain under 4 meV more in the first or 8 meV in the second, and that gain is counted. One that runs out of steps may have up to 50 meV left. The size correction (after Kumagai and Oba) uses a static permittivity of 9.8 to 15.9 by axis.", "VASP then ran DD-RSH-CAM on two of the defect's structures and on the perfect cell, with the atoms held. Those are the states that were stable in r²SCAN or might become so, and the hybrid hasn't tested any other charge. The valence-band top is the perfect cell's highest level, moved by r²SCAN's step from its k-point to the true top, and the gap of 6.8 eV is DD-RSH-CAM's by our DFT code. The 4f electrons of Tm are held in the core, so any band edge, level or trapping that they would bring is left out. DD-RSH-CAM's share of exact exchange falls from 100% at short range to 29% at long range, which is the inverse of the crystal's electronic permittivity, and is half way between at 0.3 Å.", "Only its likeliest places were calculated, so a lower one may have been missed.", "The remaining notes are on the crystal's structure and ground state.", "Tm is calculated as trivalent, with its 4f electrons held in the core, so their moment and levels are left out. Its PAW file is pslibrary's, regenerated with an added f projector that was set by agreement with VASP.", "Tm's empty 4f level may really lie below the conduction band, and narrow the gap.", "The gap in r²SCAN is usually too narrow, unless a real 4f level lies inside it."], "caution": "Some of these results are doubtful; see the notes after them.", "structure": {"cell": {"a": 3.413, "c": 19.455}, "sites": [["Rb", "3a", 0, 0, 0], ["Tm", "3b", 0, 0, 0.5], ["O", "6c", 0, 0, 0.2244]], "relaxed_in": "r²SCAN", "starting_structure": "a measured one from the Crystallography Open Database"}, "values": {"stable_charges": null, "transition_levels": null}, "ground_state": {"method": "r²SCAN", "program": "our DFT code", "energy_above_hull_meV_per_atom": 0, "magnetic_order_without_4f_moments": "none"}, "notes_on_the_results": {"notes": ["Its levels in DD-RSH-CAM aren't settled, since at a charge of 0 a carrier has a wide orbital, which in so small a cell gains up to 0.6 eV too much by exchange with itself.", "Counting from the valence-band top, the study from r²SCAN's energies, in HSE06's gap of 5.2 eV, has (+1/0) shallow, about 0.041 eV from the conduction-band bottom by a hydrogen-like model.", "These further numbers aren't settled. By DD-RSH-CAM's own states, at +1 and 0, (+1/0) lies 0.54 eV below the conduction-band bottom. The energy of so spread an electron depends on the cell. At its one k-point, the perfect crystal's lowest empty level lies 0.31 eV above the conduction-band bottom, and the electron gains up to 0.56 eV by exchange with itself.", "Another form of this crystal is 2 meV per atom lower, so this one may be unstable to a distortion that this supercell can't hold."], "on_the_method": {"known_error": "This sort of defect wasn't checked systematically, but donors' levels deeper than 0.1 eV were 0.4 eV from measured ones on average, and anion vacancies' 0.2 eV."}}, "run_times": {"this_property": ["Our DFT code, r²SCAN DFPT permittivity and Born charges with their ground state (4 atoms, 196 k-points, 256-point k-mesh for the field's response in a reduced basis, 672-point k-mesh for the sum of the electric susceptibility): 91 s on 4 vCPUs (AMD EPYC).", "Our DFT code, RPA@r²SCAN dielectric matrix at one q-point with its ground state (4 atoms, 16 k-points, 587 empty bands, 150 eV screening cutoff): 7 s on 4 vCPUs (Intel Xeon).", "Our DFT code, DD-RSH-CAM single point (4 atoms, 100 k-points): 10 s on 16 vCPUs (Intel Xeon).", "Our DFT code, DD-RSH-CAM's screened stand-in single point with band energies (4 atoms, 100 k-points, bands at 1 k-point): 16 s on 16 vCPUs (Intel Xeon).", "Our DFT code, r²SCAN single point (4 atoms, 196 k-points): 5 s on 4 vCPUs (Intel Xeon).", "Our DFT code, HSE06 single point with band energies (4 atoms, 100 k-points, bands at 1 k-point): 30 s on 16 vCPUs (Intel Xeon).", "Our DFT code, r²SCAN single point with band energies (4 atoms, 432 k-points, bands at 4 k-points): 6 s on 4 vCPUs (Intel Xeon).", "Our DFT code, r²SCAN DFPT Γ-point phonons, permittivity and Born charges with their ground state (4 atoms, 196 k-points, 256-point k-mesh for the field's response in a reduced basis, 672-point k-mesh for the sum of the electric susceptibility): 2.7 min on 4 vCPUs (Intel Xeon).", "pydefect, finite-size charge corrections, 7 runs: 2 to 3 s each on 4 vCPUs, summing to 15 s.", "Its runs, timed or not, include those on the perfect crystal, and the semilocal search for the defect's structures."]}}